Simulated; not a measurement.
{"formula": "LaRu2P2", "space_group": "I4/mmm", "property": "surface energy and work function", "of": {"face": "(0 0 1)", "terminations": ["P, with 2 Ru at 1.15 Å beneath it as cut", "La, with P at 1.59 Å beneath it as cut"]}, "method": {"name": "r²SCAN on a slab", "program": "dft", "known_error": "In our r²SCAN tests, work functions were 0.2 eV too low on average and up to 0.7 (37 faces of 16 crystals), and five elements' mean surface energies within 21% of measurement; compounds' are untested."}, "notes": ["The surface stress is rough: in our test on one face of a metal, it went from 0.8 to 1.9 N/m with the mesh and the thickness.", "The cut breaks 24.7 La–P (3.26 Å) and 24.7 La–Ru (3.40 Å) bonds per nm², for the two new faces together.", "The slab's two sides differ, so its energy and stress are their means, and any pair of numbers is in the order of the terminations.", "The slab is bare and stoichiometric. A learned potential (PET-OMat) chose its cut and starting positions, from which r²SCAN relaxed it, with its middle held. A reconstruction may have been missed, and no other thickness was tried."], "values": {"mean_surface_energy_J_per_m2": 1.08, "work_function_eV": [5.01, 2.72], "mean_tensile_surface_stress_averaged_over_directions_N_per_m": 0.1, "outer_atoms_move_out_from_slab_middle_A": [{"P": -0.07}, {"La": -0.38}]}, "structure": {"cell": {"a": 4.027, "c": 10.958}, "sites": [["La", "2a", 0, 0, 0], ["Ru", "4d", 0, 0.5, 0.25], ["P", "4e", 0, 0, 0.3547]], "relaxed_in": "r²SCAN", "starting_structure": "a calculated one from the Materials Project", "slab": {"atoms": 15, "thickness_A": 16.4, "surface_cell": {"a": 4.03, "b": 4.03, "gamma": 90.0}}}, "ground_state": {"method": "r²SCAN", "program": "dft", "energy_above_hull_meV_per_atom": 0, "magnetic_order": "none"}, "notes_on_the_results": {"notes": ["Another cut of this face gives 1.05 J/m²."]}, "run_times": {"this_property": ["The learned potential PET-OMat, first guess at the structure, which DFT may not use (5 atoms): 9 s on 4 vCPUs (Intel Xeon).", "The learned potential PET-OMat, screening and relaxations of candidate slabs, 3 runs (at most 112 atoms): from 38 s (1 face) to 2.3 min (12 faces) on 16 vCPUs (Intel Xeon), summing to 3.9 min.", "r²SCAN relaxation in a fixed cell, 4 runs (cell with vacuum): from 14 s (15 atoms, 81 k-points, 5 steps) to 74 s (30 atoms, 45 k-points, 8 steps) on 16 vCPUs (AMD EPYC), summing to 2.7 min.", "r²SCAN single point, 4 runs: from 31 s to 64 s (both of those: 5 atoms, 2,352 k-points) on 4 vCPUs (AMD EPYC), summing to 3.1 min.", "r²SCAN single point, 4 runs: from 28 s (10 atoms, 1,176 k-points) to 53 s (30 atoms, 98 k-points, cell with vacuum) on 16 vCPUs (AMD EPYC), summing to 2.6 min.", "Together these used 2.7 vCPU-hours.", "These runs were for 4 cuts of its faces together."]}}